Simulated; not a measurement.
{"formula": "Ni8Pt2Sb", "space_group": "C2/m", "property": "plasma frequency and Fermi velocity", "method": {"name": "r²SCAN", "program": "The DFT code and BoltzTraP2 26.3.1", "known_error": "In our tests on 28 metals, its plasma frequencies missed the measured ones by 13% in the median and were mostly too high, most of all in the magnets Fe and FeSn, at 1.7 and 2.6 times the measured."}, "notes": ["BoltzTraP2 interpolated the bands from 9548 irreducible k-points. The sums over the Fermi surface are at 300 K, without spin–orbit coupling. The plasma frequency is Drude's, unscreened. All electrons are taken to have one mean free path λ, which isn't calculated. Correlations that make electrons heavier are left out.", "These are the figures of the magnetic order that is given, and can change much with that order.", "The remaining notes are on the crystal's structure and ground state.", "r²SCAN can give a metal moments that are too large, or that the real one lacks, and can choose the wrong order."], "structure": {"cell": {"a": 13.088, "b": 3.684, "c": 5.797, "beta": 106.01}, "sites": [["Ni", "4i", 0.0884, 0, 0.4582], ["Ni", "4i", 0.1824, 0, 0.9099], ["Ni", "4i", 0.3629, 0, 0.8202], ["Ni", "4i", 0.4567, 0, 0.2819], ["Pt", "4i", 0.2772, 0, 0.3572], ["Sb", "2a", 0, 0, 0]], "relaxed_in": "r²SCAN", "starting_structure": "a calculated one from the Alexandria database"}, "values": {"plasma_frequency_eV": 3.96, "rms_fermi_velocity_1e5_m_per_s": 2.44, "resistivity_times_mean_free_path_1e-16_ohm_m2": 10.8, "lowest_plasma_frequency_eV": 3.81, "highest_plasma_frequency_eV": 4.13, "resistivity_times_mean_free_path_along_best_axis_1e-16_ohm_m2": 9.27, "resistivity_times_mean_free_path_along_worst_axis_1e-16_ohm_m2": 12.7, "spin_polarisation_of_current_percent": 63}, "ground_state": {"method": "r²SCAN", "program": "dft", "energy_above_hull_meV_per_atom": 55, "magnetic_order": "ferromagnetic"}, "notes_on_the_results": {"notes": ["The plasma frequency is 4.13 eV along b, 3.92 at 17° from [10−1] and 3.81 at 26° from [101], with a root mean square of 3.96.", "The resistivity times λ is 9.27 × 10⁻¹⁶ Ω m² along b, 10.9 at 4° from c and 12.7 at 4° from the normal to the bc plane, with a harmonic mean of 10.8.", "The mean plasma frequency is 3.57 eV for the majority spin and 1.71 eV for the minority spin, which add in squares. In these sums the two spins have 0.23 and 0.99 states per eV and atom, with root-mean-square velocities of 5.08 and 1.17 × 10⁵ m/s. With one relaxation time, the current's spin polarisation is 63%, in favour of the majority spin."]}, "run_times": {"this_property": ["r²SCAN single point with band energies, 42 runs (11 atoms, 864 k-points, spin-polarised): from 47 s (bands at 397 k-points) to 2.2 min (bands at 320 k-points) on 16 vCPUs, summing to 42 min.", "BoltzTraP2, band interpolation and Boltzmann transport, 4 runs (11 atoms, 18 bands): from 13 s (168 irreducible k-points) to 76 s (3,128 irreducible k-points) on 4 vCPUs (Intel Xeon), summing to 2.1 min.", "BoltzTraP2, band interpolation and Boltzmann transport (11 atoms, 18 bands, 9,548 irreducible k-points): 5.7 min on 32 vCPUs (AMD EPYC).", "Together these used 14 vCPU-hours."]}}